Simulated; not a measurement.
{"material": "TiRh₃ on AlP(110)", "family": "metallic compounds on III–V and II–VI semiconductors", "design": {"semiconductor": "AlP", "face": "(110)", "contact": "TiRh3"}, "name": "TiRh₃ on AlP(110)", "semiconductor": "AlP", "semiconductor_face": "(110)", "contact": "TiRh3", "contact_structure": "relaxed from COD 1537861", "contact_space_group": "Pm-3m", "spin": "none, so any magnetic order is left out", "terminating_element": null, "segregated_element": null, "method": "Periodic cells of alternating semiconductor and contact, each with two interfaces and its own orientation of the contact, which takes the strain. The learned potential PET-MAD chose each cell's endings and arrangement. Our DFT code then relaxed all but the semiconductor's middle in r²SCAN (PAW, 480 eV). A barrier joins r²SCAN's Fermi level to the bulk's HSE06 band edges through the electrostatic potential in that middle, with spin–orbit coupling in the valence edge. It and the interface energy are means of the cell's two interfaces. The interface energy is against the bulk semiconductor and the strained contact, whose strain energy is the learned potential's, at the chemical potentials given, which are in the middle of any range that is left free, and against the pure element for any added atoms. That with no reservoir has each cell at the potentials that favour it least, of those that the two crystals allow. A relaxation has settled once its forces are under 0.12 eV/Å and the next step promises under 0.03 eV, or once they are under 0.35 eV/Å and two steps have gained under 0.03 eV.", "check_against_measurements": {"summary": "This method failed its comparison with measurements on such contacts. Against 47 published barriers of cleanly laid contacts on III–V crystals, nearly all pure metals and two on an antimony-covered face, it was 0.30 eV off (root mean square), and 0.19 eV too low on average. The difference between two contacts on one crystal was 0.22 eV off, which is worse than the 0.17 eV of predicting none, though the difference between two semiconductors under one metal did beat that. These compounds, the ordered alloys and interface energies are unchecked. So these values are this method's, and aren't known to be a real contact's.", "properties": {}}, "notes": ["every interface is clean and at 0 K; the search lets the outer 3 to 4 Å of each crystal mix, which for a reactive metal can take up most or all of the contact, as that may be only 11 Å thick", "the search is short and can miss the lowest arrangement, and the barriers have no image lowering or band bending", "the k-mesh is shifted to leave out the zone's centre, so states at a band's very edge aren't sampled; a negative barrier means that the Fermi level lies in the band, and its size is rough", "VASP supplied the band edges' small steps from the k-mesh to the true extrema, and the spin–orbit shift"], "caution": "Some of these results are doubtful; see the notes after them.", "electron_barrier_eV": 0.79, "hole_barrier_eV": 1.46, "hse06_band_gap_eV": 2.26, "interface_energy_J_per_m2": 0.32, "interface_energy_with_no_reservoir_J_per_m2": 0.77, "values_are": "means over the cells", "cells_without_a_result": 0, "barrier_standard_error_eV": 0.08, "barrier_standard_error_is": "from the 0.14 eV by which such a contact's cells usually scatter", "chemical_potentials_against_the_elements_eV": {"Al": -0.75, "P": -0.75, "Ti": -1.35, "Rh": -0.45}, "cells": [{"contact_face": "(110)", "contact_strains_percent": [1.3, 1.3], "area_angstrom2": 42.3, "formula": "Al24P26Rh33Ti10", "electron_barrier_eV": 0.75, "hole_barrier_eV": 1.51, "interface_energy_J_per_m2": 0.19, "rough_electron_barriers_at_the_semiconductors_upper_and_lower_faces_from_the_field_in_its_middle_eV": [0.89, 0.6], "k_mesh": [4, 4, 1], "largest_force_eV_per_angstrom": 0.044, "relaxation_settled": true, "thickest_mixed_layer_angstrom": 0.5, "contact_atoms": 43, "contact_atoms_over_3.6_angstrom_from_the_semiconductors": 25, "structure_from_the_learned_potential": {"lattice_angstrom": [[3.869, 5.472, 0.0], [-3.869, 5.472, 0.0], [-0.022, -1.563, 38.033]], "species": ["Rh", "Rh", "Rh", "Rh", "Ti", "Ti", "Rh", "Rh", "P", "P", "Rh", "Rh", "P", "P", "Al", "Al", "Al", "Al", "P", "P", "Al", "P", "Al", "P", "Al", "P", "Al", "P", "Al", "P", "Al", "P", "Al", "P", "Al", "P", "Al", "P", "Al", "P", "Al", "P", "Al", "P", "Al", "P", "Al", "P", "P", "P", "Al", "Al", "Al", "Al", "P", "P", "P", "P", "Rh", "Al", "Al", "Rh", "Rh", "Rh", "Rh", "Ti", "Rh", "Ti", "Rh", "Rh", "Rh", "Rh", "Rh", "Ti", "Ti", "Rh", "Rh", "Rh", "Rh", "Rh", "Rh", "Ti", "Ti", "Rh", "Rh", "Rh", "Rh", "Rh", "Rh", "Ti", "Ti", "Rh", "Rh"], "cartesian_positions_angstrom": [[0.006, 1.917, -13.931], [0.006, 7.389, -13.931], [0.005, 4.697, -13.917], [0.004, 10.169, -13.917], [-1.93, 6.096, -12.721], [1.94, 6.096, -12.719], [1.938, 3.299, -12.541], [-1.931, 3.299, -12.541], [0.004, 4.158, -11.635], [0.004, 9.63, -11.635], [0.002, 1.853, -11.218], [0.002, 7.325, -11.219], [1.942, 6.902, -9.782], [-1.927, 6.902, -9.782], [0.013, 10.858, -9.63], [0.013, 5.387, -9.63], [-1.929, 8.194, -7.782], [1.94, 8.194, -7.782], [0.006, 9.56, -7.697], [0.006, 4.088, -7.697], [-3.866, 5.486, -5.783], [-1.931, 6.848, -5.824], [0.003, 5.486, -5.783], [1.938, 6.848, -5.825], [1.935, 2.736, -3.869], [0.0, 9.576, -3.869], [1.935, 8.208, -3.869], [0.0, 4.104, -3.869], [-3.869, 5.472, -1.935], [-1.935, 6.84, -1.935], [0.0, 5.472, -1.935], [1.935, 6.84, -1.935], [1.935, 2.736, 0.0], [0.0, 9.576, 0.0], [-1.935, 2.736, 0.0], [0.0, 4.104, 0.0], [-3.869, 5.472, 1.935], [-1.935, 6.84, 1.935], [0.0, 5.472, 1.935], [1.935, 6.84, 1.935], [-1.935, 8.208, 3.869], [0.0, 9.576, 3.869], [-1.935, 2.736, 3.869], [0.0, 4.104, 3.869], [-3.879, 5.484, 5.786], [-1.936, 6.84, 5.821], [0.002, 5.481, 5.788], [1.93, 6.854, 5.822], [-0.022, 9.564, 7.7], [0.009, 4.092, 7.705], [1.927, 8.244, 7.756], [-1.941, 8.192, 7.777], [0.027, 5.512, 9.567], [-0.044, 10.981, 9.565], [1.928, 6.924, 9.702], [-1.943, 6.822, 9.757], [-0.424, 9.903, 11.641], [0.408, 4.433, 11.643], [-1.944, 4.529, 11.969], [1.925, 7.319, 12.128], [-1.944, 7.25, 12.17], [0.004, 3.049, 13.302], [-0.028, 8.52, 13.303], [0.066, 5.876, 13.31], [-0.092, 0.403, 13.309], [-1.946, 4.492, 14.653], [-1.947, 7.206, 14.702], [1.921, 4.474, 14.712], [1.922, 7.202, 14.726], [-0.013, 3.107, 16.018], [-0.015, 8.579, 16.018], [-0.01, 0.356, 16.023], [-0.017, 5.829, 16.024], [1.921, 7.209, 17.359], [-1.949, 7.209, 17.354], [-1.948, 4.465, 17.361], [1.921, 4.469, 17.362], [-0.013, 3.099, 18.709], [-0.016, 8.571, 18.709], [-0.015, 0.362, 18.713], [-0.015, 5.834, 18.713], [1.92, 4.474, 20.041], [-1.95, 4.473, 20.031], [1.921, 7.206, 20.055], [-1.949, 7.206, 20.054], [-0.015, 0.37, 21.405], [-0.015, 5.842, 21.405], [-0.016, 8.575, 21.398], [-0.016, 3.103, 21.398], [-1.951, 7.21, 22.716], [1.918, 7.209, 22.716], [1.919, 4.467, 22.752], [-1.95, 4.467, 22.752]]}, "structure_relaxed_in_r2scan": {"lattice_angstrom": [[3.869, 5.472, 0.0], [-3.869, 5.472, 0.0], [-0.016, -1.508, 38.025]], "species": ["Rh", "Rh", "Rh", "Rh", "Ti", "Ti", "Rh", "Rh", "P", "P", "Rh", "Rh", "P", "P", "Al", "Al", "Al", "Al", "P", "P", "Al", "P", "Al", "P", "Al", "P", "Al", "P", "Al", "P", "Al", "P", "Al", "P", "Al", "P", "Al", "P", "Al", "P", "Al", "P", "Al", "P", "Al", "P", "Al", "P", "P", "P", "Al", "Al", "Al", "Al", "P", "P", "P", "P", "Rh", "Al", "Al", "Rh", "Rh", "Rh", "Rh", "Ti", "Rh", "Ti", "Rh", "Rh", "Rh", "Rh", "Rh", "Ti", "Ti", "Rh", "Rh", "Rh", "Rh", "Rh", "Rh", "Ti", "Ti", "Rh", "Rh", "Rh", "Rh", "Rh", "Rh", "Ti", "Ti", "Rh", "Rh"], "cartesian_positions_angstrom": [[0.002, 1.872, -13.897], [0.004, 7.344, -13.897], [0.003, 4.658, -13.895], [0.004, 10.13, -13.895], [-1.931, 6.077, -12.714], [1.938, 6.075, -12.713], [1.938, 3.251, -12.534], [-1.932, 3.252, -12.534], [0.004, 4.163, -11.649], [0.002, 9.635, -11.649], [0.003, 1.874, -11.174], [0.003, 7.346, -11.174], [1.938, 6.907, -9.783], [-1.932, 6.906, -9.782], [0.003, 10.857, -9.637], [0.003, 5.385, -9.637], [-1.933, 8.199, -7.786], [1.937, 8.199, -7.786], [0.002, 9.562, -7.7], [0.002, 4.09, -7.7], [-3.868, 5.486, -5.789], [-1.933, 6.851, -5.823], [0.001, 5.486, -5.789], [1.936, 6.851, -5.823], [1.935, 2.736, -3.869], [0.0, 9.576, -3.869], [1.935, 8.208, -3.869], [0.0, 4.104, -3.869], [-3.869, 5.472, -1.935], [-1.935, 6.84, -1.935], [0.0, 5.472, -1.935], [1.935, 6.84, -1.935], [1.935, 2.736, 0.0], [0.0, 9.576, 0.0], [-1.935, 2.736, 0.0], [0.0, 4.104, 0.0], [-3.869, 5.472, 1.935], [-1.935, 6.84, 1.935], [0.0, 5.472, 1.935], [1.935, 6.84, 1.935], [-1.935, 8.208, 3.869], [0.0, 9.576, 3.869], [-1.935, 2.736, 3.869], [0.0, 4.104, 3.869], [-3.881, 5.481, 5.787], [-1.937, 6.835, 5.814], [0.008, 5.481, 5.787], [1.932, 6.86, 5.818], [-0.027, 9.558, 7.692], [0.018, 4.086, 7.692], [1.93, 8.25, 7.754], [-1.939, 8.174, 7.778], [0.055, 5.524, 9.535], [-0.066, 10.996, 9.535], [1.929, 6.938, 9.7], [-1.941, 6.797, 9.738], [-0.329, 9.928, 11.652], [0.307, 4.456, 11.652], [-1.946, 4.497, 12.154], [1.924, 7.298, 12.137], [-1.946, 7.223, 12.157], [0.03, 3.046, 13.324], [-0.053, 8.518, 13.324], [0.059, 5.893, 13.338], [-0.082, 0.42, 13.338], [-1.946, 4.474, 14.76], [-1.946, 7.208, 14.724], [1.923, 4.472, 14.814], [1.923, 7.212, 14.74], [-0.003, 3.107, 16.053], [-0.022, 8.579, 16.053], [-0.016, 0.366, 16.055], [-0.007, 5.838, 16.055], [1.923, 7.213, 17.414], [-1.947, 7.208, 17.417], [-1.947, 4.468, 17.387], [1.922, 4.472, 17.377], [-0.012, 3.109, 18.738], [-0.012, 8.581, 18.738], [-0.01, 0.366, 18.732], [-0.014, 5.838, 18.732], [1.922, 4.465, 20.083], [-1.947, 4.463, 20.073], [1.922, 7.199, 20.086], [-1.947, 7.197, 20.082], [-0.011, 0.359, 21.409], [-0.014, 5.831, 21.409], [-0.009, 8.573, 21.398], [-0.016, 3.101, 21.398], [-1.947, 7.215, 22.727], [1.922, 7.213, 22.727], [1.922, 4.47, 22.782], [-1.947, 4.468, 22.785]]}}, {"contact_face": "(100)", "contact_strains_percent": [1.3, -4.5], "area_angstrom2": 84.7, "formula": "Al61P60Rh66Ti18", "electron_barrier_eV": 0.83, "hole_barrier_eV": 1.43, "interface_energy_J_per_m2": 0.28, "k_mesh": [4, 2, 1], "largest_force_eV_per_angstrom": 0.067, "relaxation_settled": true, "thickest_mixed_layer_angstrom": 3.2, "contact_atoms": 84, "contact_atoms_over_3.6_angstrom_from_the_semiconductors": 37, "structure_from_the_learned_potential": {"lattice_angstrom": [[7.738, 0.0, 0.0], [0.0, 10.944, 0.0], [-0.1, 2.414, 42.325]], "species": ["Ti", "Ti", "Rh", "Rh", "Rh", "Rh", "Ti", "Ti", "Ti", "Ti", "Rh", "Rh", "P", "Rh", "Rh", "Rh", "Rh", "Rh", "Rh", "Rh", "Rh", "Rh", "Rh", "P", "Rh", "P", "P", "Al", "Al", "Al", "Al", "Rh", "Rh", "Al", "Al", "P", "P", "Al", "Al", "P", "P", "P", "P", "P", "Al", "Al", "P", "Al", "Al", "Al", "Al", "Al", "Al", "P", "P", "P", "P", "Al", "P", "Al", "P", "Al", "P", "Al", "P", "Al", "P", "Al", "P", "Al", "P", "Al", "P", "Al", "P", "Al", "P", "Al", "P", "Al", "P", "Al", "P", "Al", "P", "Al", "P", "Al", "P", "Al", "P", "Al", "P", "Al", "P", "Al", "P", "Al", "P", "Al", "P", "Al", "P", "Al", "P", "Al", "P", "Al", "P", "Al", "P", "Al", "P", "P", "P", "P", "P", "Al", "Al", "Al", "Al", "Al", "Al", "P", "Al", "Al", "P", "P", "P", "P", "P", "Al", "Al", "P", "Al", "P", "Al", "Rh", "Al", "Al", "Al", "P", "P", "P", "P", "Rh", "Rh", "Al", "Rh", "Rh", "Rh", "Rh", "Rh", "Rh", "Rh", "Al", "Rh", "Ti", "Ti", "Rh", "Rh", "Rh", "Rh", "Ti", "Ti", "Ti", "Ti", "Rh", "Rh", "Rh", "Rh", "Rh", "Rh", "Rh", "Rh", "Rh", "Rh", "Rh", "Rh", "Rh", "Rh", "Ti", "Ti", "Ti", "Ti", "Ti", "Ti", "Rh", "Rh", "Rh", "Rh", "Rh", "Rh", "Rh", "Rh", "Rh", "Rh", "Rh", "Rh", "Rh", "Rh", "Rh", "Rh", "Rh", "Rh"], "cartesian_positions_angstrom": [[3.933, 7.72, -17.444], [7.685, 7.72, -17.438], [5.809, 5.878, -17.294], [1.941, 9.49, -17.286], [5.81, 9.536, -17.237], [1.942, 2.246, -17.17], [3.846, 4.108, -17.192], [0.037, 4.11, -17.19], [7.731, 0.389, -17.175], [3.889, 0.393, -17.173], [5.811, 2.26, -17.124], [1.94, 6.172, -16.971], [1.942, 8.051, -15.413], [3.914, 9.231, -15.307], [7.708, 9.23, -15.302], [1.939, 0.318, -15.255], [1.949, 4.143, -15.237], [4.402, 6.532, -15.187], [7.202, 6.534, -15.181], [5.805, 4.212, -15.167], [3.88, 2.264, -15.127], [7.741, 2.271, -15.127], [5.811, 0.26, -15.134], [5.808, 8.204, -14.38], [1.931, 6.46, -13.893], [5.81, 2.194, -13.874], [1.942, 2.221, -13.854], [0.067, 4.673, -13.743], [3.813, 4.688, -13.728], [3.805, 11.073, -13.633], [0.079, 11.079, -13.631], [1.94, 9.352, -13.246], [5.809, 0.509, -12.215], [5.812, 8.406, -11.938], [1.968, 7.52, -11.764], [0.096, 9.631, -11.663], [3.787, 9.63, -11.656], [1.946, 2.781, -11.508], [5.816, 2.839, -11.422], [0.018, 4.13, -11.454], [3.877, 4.128, -11.446], [5.81, 6.983, -9.858], [5.812, 1.215, -9.676], [1.941, 1.351, -9.657], [3.812, 10.883, -9.663], [0.071, 10.881, -9.665], [1.943, 6.831, -9.566], [7.694, 5.563, -9.612], [3.928, 5.561, -9.605], [5.81, 8.217, -7.801], [5.81, 2.719, -7.752], [1.939, 2.764, -7.745], [1.941, 8.242, -7.671], [7.719, 4.112, -7.74], [3.9, 4.11, -7.736], [3.875, 9.57, -7.711], [7.746, 9.57, -7.712], [0.006, 0.008, -5.792], [5.807, 6.855, -5.844], [-0.014, 5.471, -5.791], [5.807, 1.364, -5.817], [3.869, 0.008, -5.792], [1.938, 6.816, -5.794], [3.889, 5.471, -5.79], [1.938, 1.384, -5.818], [1.935, 2.736, -3.869], [0.0, 9.576, -3.869], [1.935, 8.208, -3.869], [0.0, 4.104, -3.869], [5.804, 2.736, -3.869], [3.869, 9.576, -3.869], [5.804, 8.208, -3.869], [3.869, 4.104, -3.869], [3.869, 5.472, -1.935], [1.935, 1.368, -1.935], [3.869, 10.944, -1.935], [1.935, 6.84, -1.935], [0.0, 5.472, -1.935], [5.804, 1.368, -1.935], [0.0, 10.944, -1.935], [5.804, 6.84, -1.935], [5.804, 8.208, 0.0], [3.869, 4.104, 0.0], [5.804, 2.736, 0.0], [3.869, 9.576, 0.0], [1.935, 8.208, 0.0], [0.0, 4.104, 0.0], [1.935, 2.736, 0.0], [0.0, 9.576, 0.0], [0.0, 0.0, 1.935], [5.804, 6.84, 1.935], [0.0, 5.472, 1.935], [5.804, 1.368, 1.935], [3.869, 0.0, 1.935], [1.935, 6.84, 1.935], [3.869, 5.472, 1.935], [1.935, 1.368, 1.935], [1.935, 2.736, 3.869], [0.0, 9.576, 3.869], [1.935, 8.208, 3.869], [0.0, 4.104, 3.869], [5.804, 2.736, 3.869], [3.869, 9.576, 3.869], [5.804, 8.208, 3.869], [3.869, 4.104, 3.869], [3.867, 5.48, 5.798], [1.93, 1.373, 5.827], [3.858, -0.002, 5.794], [1.933, 6.837, 5.808], [-0.006, 5.479, 5.806], [5.803, 1.355, 5.801], [0.005, -0.007, 5.795], [5.8, 6.851, 5.815], [0.019, 9.55, 7.717], [3.848, 9.576, 7.727], [3.86, 4.108, 7.724], [7.726, 4.114, 7.74], [5.796, 2.762, 7.704], [1.92, 2.763, 7.759], [5.793, 8.202, 7.767], [1.941, 8.157, 7.774], [0.031, 11.022, 9.554], [3.821, 11.033, 9.589], [5.811, 1.362, 9.611], [3.881, 5.383, 9.714], [7.714, 5.387, 9.745], [5.79, 6.77, 9.687], [1.927, 6.734, 9.718], [1.918, 1.49, 9.77], [7.691, 9.6, 11.387], [3.818, 9.562, 11.392], [5.782, 8.225, 11.537], [1.864, 8.224, 11.546], [3.945, 4.007, 11.664], [5.84, 2.518, 11.647], [7.69, 4.176, 11.805], [1.902, 2.738, 11.889], [7.52, 6.091, 13.204], [5.513, 4.749, 13.289], [3.779, 10.17, 13.611], [7.646, 10.2, 13.613], [5.716, 1.355, 13.851], [1.838, 1.345, 13.908], [5.725, 7.953, 13.93], [1.823, 7.956, 13.939], [1.833, 10.138, 15.101], [5.708, 10.14, 15.111], [7.644, 4.599, 15.128], [7.626, 8.172, 15.178], [3.78, 1.144, 15.176], [7.622, 1.176, 15.185], [3.766, 8.186, 15.207], [5.642, 3.168, 15.288], [5.625, 6.146, 15.314], [1.782, 6.172, 15.337], [3.688, 4.669, 15.363], [1.833, 3.098, 15.399], [3.782, 10.138, 17.168], [7.632, 10.156, 17.191], [1.827, 8.301, 17.2], [5.715, 8.296, 17.202], [5.708, 1.051, 17.204], [1.838, 1.028, 17.208], [7.654, 2.838, 17.363], [7.66, 6.485, 17.362], [3.768, 6.541, 17.396], [3.767, 2.792, 17.401], [5.705, 4.655, 17.456], [1.869, 4.672, 17.47], [3.78, 8.344, 19.211], [3.781, 4.672, 19.32], [3.776, 0.988, 19.212], [7.642, 8.328, 19.199], [7.648, 4.669, 19.309], [7.648, 1.008, 19.2], [5.715, 6.521, 19.269], [5.711, 2.808, 19.276], [5.718, 10.14, 19.159], [1.839, 6.53, 19.272], [1.843, 2.816, 19.29], [1.835, 10.133, 19.155], [3.791, 6.491, 21.212], [3.771, 2.844, 21.209], [3.764, 10.134, 21.168], [7.632, 6.492, 21.214], [7.651, 2.845, 21.215], [7.654, 10.133, 21.152], [5.711, 8.329, 21.187], [5.712, 4.658, 21.238], [5.711, 1.001, 21.178], [1.838, 8.317, 21.186], [1.84, 4.699, 21.251], [1.838, 0.993, 21.178], [3.766, 8.29, 23.13], [3.774, 4.674, 23.213], [3.775, 1.038, 23.11], [7.657, 8.292, 23.133], [7.653, 4.674, 23.215], [7.649, 1.036, 23.11], [5.713, 6.465, 23.184], [5.713, 2.845, 23.191], [5.712, 10.14, 23.101], [1.842, 6.525, 23.248], [1.842, 2.851, 23.159], [1.842, 10.118, 23.09]]}, "structure_relaxed_in_r2scan": {"lattice_angstrom": [[7.738, 0.0, 0.0], [0.0, 10.944, 0.0], [-0.102, 2.421, 42.302]], "species": ["Ti", "Ti", "Rh", "Rh", "Rh", "Rh", "Ti", "Ti", "Ti", "Ti", "Rh", "Rh", "P", "Rh", "Rh", "Rh", "Rh", "Rh", "Rh", "Rh", "Rh", "Rh", "Rh", "P", "Rh", "P", "P", "Al", "Al", "Al", "Al", "Rh", "Rh", "Al", "Al", "P", "P", "Al", "Al", "P", "P", "P", "P", "P", "Al", "Al", "P", "Al", "Al", "Al", "Al", "Al", "Al", "P", "P", "P", "P", "Al", "P", "Al", "P", "Al", "P", "Al", "P", "Al", "P", "Al", "P", "Al", "P", "Al", "P", "Al", "P", "Al", "P", "Al", "P", "Al", "P", "Al", "P", "Al", "P", "Al", "P", "Al", "P", "Al", "P", "Al", "P", "Al", "P", "Al", "P", "Al", "P", "Al", "P", "Al", "P", "Al", "P", "Al", "P", "Al", "P", "Al", "P", "Al", "P", "P", "P", "P", "P", "Al", "Al", "Al", "Al", "Al", "Al", "P", "Al", "Al", "P", "P", "P", "P", "P", "Al", "Al", "P", "Al", "P", "Al", "Rh", "Al", "Al", "Al", "P", "P", "P", "P", "Rh", "Rh", "Al", "Rh", "Rh", "Rh", "Rh", "Rh", "Rh", "Rh", "Al", "Rh", "Ti", "Ti", "Rh", "Rh", "Rh", "Rh", "Ti", "Ti", "Ti", "Ti", "Rh", "Rh", "Rh", "Rh", "Rh", "Rh", "Rh", "Rh", "Rh", "Rh", "Rh", "Rh", "Rh", "Rh", "Ti", "Ti", "Ti", "Ti", "Ti", "Ti", "Rh", "Rh", "Rh", "Rh", "Rh", "Rh", "Rh", "Rh", "Rh", "Rh", "Rh", "Rh", "Rh", "Rh", "Rh", "Rh", "Rh", "Rh"], "cartesian_positions_angstrom": [[3.929, 7.705, -17.448], [7.694, 7.706, -17.443], [5.812, 5.865, -17.284], [1.944, 9.501, -17.301], [5.813, 9.517, -17.227], [1.944, 2.251, -17.195], [3.861, 4.079, -17.197], [0.027, 4.081, -17.195], [7.732, 0.374, -17.204], [3.894, 0.376, -17.203], [5.813, 2.244, -17.143], [1.943, 6.131, -16.959], [1.944, 8.043, -15.446], [3.895, 9.261, -15.32], [7.73, 9.259, -15.317], [1.944, 0.323, -15.295], [1.948, 4.115, -15.252], [4.45, 6.559, -15.192], [7.169, 6.558, -15.188], [5.809, 4.198, -15.161], [3.878, 2.236, -15.174], [7.748, 2.241, -15.172], [5.814, 0.255, -15.135], [5.812, 8.265, -14.36], [1.94, 6.466, -13.928], [5.812, 2.2, -13.914], [1.945, 2.224, -13.853], [0.085, 4.701, -13.744], [3.8, 4.712, -13.734], [3.799, 11.087, -13.624], [0.088, 11.09, -13.624], [1.941, 9.357, -13.265], [5.813, 0.523, -12.229], [5.813, 8.458, -11.901], [1.959, 7.526, -11.79], [0.107, 9.638, -11.66], [3.778, 9.635, -11.658], [1.945, 2.786, -11.509], [5.815, 2.813, -11.438], [0.003, 4.117, -11.46], [3.888, 4.116, -11.456], [5.812, 6.982, -9.852], [5.812, 1.203, -9.674], [1.943, 1.362, -9.648], [3.807, 10.878, -9.663], [0.079, 10.879, -9.664], [1.944, 6.831, -9.58], [7.697, 5.556, -9.629], [3.929, 5.555, -9.624], [5.81, 8.213, -7.804], [5.81, 2.71, -7.772], [1.94, 2.774, -7.748], [1.941, 8.233, -7.682], [7.716, 4.114, -7.744], [3.904, 4.113, -7.742], [3.872, 9.566, -7.706], [7.749, 9.566, -7.706], [0.006, 0.009, -5.797], [5.807, 6.858, -5.836], [-0.014, 5.469, -5.8], [5.808, 1.372, -5.815], [3.871, 0.01, -5.797], [1.938, 6.817, -5.792], [3.89, 5.47, -5.799], [1.938, 1.388, -5.816], [1.935, 2.736, -3.869], [0.0, 9.576, -3.869], [1.935, 8.208, -3.869], [0.0, 4.104, -3.869], [5.804, 2.736, -3.869], [3.869, 9.576, -3.869], [5.804, 8.208, -3.869], [3.869, 4.104, -3.869], [3.869, 5.472, -1.935], [1.935, 1.368, -1.935], [3.869, 10.944, -1.935], [1.935, 6.84, -1.935], [0.0, 5.472, -1.935], [5.804, 1.368, -1.935], [0.0, 10.944, -1.935], [5.804, 6.84, -1.935], [5.804, 8.208, 0.0], [3.869, 4.104, 0.0], [5.804, 2.736, 0.0], [3.869, 9.576, 0.0], [1.935, 8.208, 0.0], [0.0, 4.104, 0.0], [1.935, 2.736, 0.0], [0.0, 9.576, 0.0], [0.0, 0.0, 1.935], [5.804, 6.84, 1.935], [0.0, 5.472, 1.935], [5.804, 1.368, 1.935], [3.869, 0.0, 1.935], [1.935, 6.84, 1.935], [3.869, 5.472, 1.935], [1.935, 1.368, 1.935], [1.935, 2.736, 3.869], [0.0, 9.576, 3.869], [1.935, 8.208, 3.869], [0.0, 4.104, 3.869], [5.804, 2.736, 3.869], [3.869, 9.576, 3.869], [5.804, 8.208, 3.869], [3.869, 4.104, 3.869], [3.867, 5.478, 5.806], [1.93, 1.376, 5.826], [3.859, -0.005, 5.802], [1.933, 6.84, 5.81], [-0.004, 5.477, 5.81], [5.802, 1.358, 5.803], [0.006, -0.009, 5.802], [5.8, 6.851, 5.815], [0.018, 9.551, 7.728], [3.848, 9.573, 7.737], [3.861, 4.109, 7.734], [7.728, 4.114, 7.743], [5.798, 2.761, 7.714], [1.924, 2.757, 7.768], [5.794, 8.202, 7.773], [1.939, 8.156, 7.784], [0.037, 11.026, 9.572], [3.819, 11.033, 9.604], [5.812, 1.363, 9.618], [3.886, 5.373, 9.737], [7.709, 5.384, 9.754], [5.789, 6.774, 9.692], [1.929, 6.73, 9.726], [1.92, 1.498, 9.782], [7.691, 9.597, 11.404], [3.818, 9.558, 11.407], [5.78, 8.23, 11.54], [1.861, 8.225, 11.546], [3.951, 4.012, 11.699], [5.839, 2.514, 11.659], [7.682, 4.182, 11.81], [1.904, 2.752, 11.907], [7.528, 6.125, 13.192], [5.533, 4.752, 13.321], [3.78, 10.203, 13.622], [7.649, 10.226, 13.627], [5.718, 1.368, 13.853], [1.84, 1.358, 13.906], [5.743, 7.959, 13.939], [1.826, 7.976, 13.952], [1.837, 10.142, 15.112], [5.713, 10.146, 15.116], [7.657, 4.584, 15.133], [7.639, 8.198, 15.236], [3.778, 1.133, 15.213], [7.63, 1.165, 15.219], [3.773, 8.199, 15.206], [5.651, 3.166, 15.292], [5.656, 6.164, 15.344], [1.77, 6.188, 15.333], [3.69, 4.678, 15.364], [1.847, 3.09, 15.404], [3.775, 10.136, 17.186], [7.638, 10.162, 17.221], [1.836, 8.277, 17.193], [5.708, 8.283, 17.201], [5.706, 1.062, 17.194], [1.843, 1.045, 17.209], [7.652, 2.845, 17.375], [7.656, 6.462, 17.374], [3.769, 6.52, 17.415], [3.765, 2.81, 17.414], [5.706, 4.655, 17.468], [1.864, 4.674, 17.474], [3.779, 8.349, 19.217], [3.78, 4.662, 19.326], [3.775, 0.984, 19.219], [7.641, 8.323, 19.206], [7.647, 4.67, 19.318], [7.645, 0.997, 19.208], [5.71, 6.516, 19.273], [5.709, 2.805, 19.273], [5.713, 10.136, 19.135], [1.84, 6.527, 19.275], [1.84, 2.816, 19.294], [1.836, 10.129, 19.126], [3.796, 6.494, 21.2], [3.771, 2.828, 21.197], [3.773, 10.138, 21.166], [7.627, 6.493, 21.209], [7.65, 2.834, 21.197], [7.647, 10.132, 21.146], [5.712, 8.338, 21.17], [5.71, 4.65, 21.232], [5.713, 0.989, 21.158], [1.841, 8.318, 21.17], [1.842, 4.694, 21.236], [1.838, 0.979, 21.154], [3.761, 8.291, 23.119], [3.766, 4.677, 23.183], [3.769, 1.029, 23.082], [7.66, 8.293, 23.12], [7.658, 4.677, 23.182], [7.652, 1.027, 23.082], [5.712, 6.462, 23.172], [5.713, 2.844, 23.167], [5.711, 10.141, 23.104], [1.841, 6.531, 23.217], [1.84, 2.849, 23.123], [1.84, 10.107, 23.087]]}}, {"contact_face": "(110)", "contact_strains_percent": [1.3, 1.3], "area_angstrom2": 63.5, "formula": "Al45P45Rh49Ti15", "electron_barrier_eV": 0.81, "hole_barrier_eV": 1.45, "interface_energy_J_per_m2": 0.49, "k_mesh": [4, 4, 1], "largest_force_eV_per_angstrom": 0.107, "relaxation_settled": true, "thickest_mixed_layer_angstrom": 2.3, "contact_atoms": 64, "contact_atoms_over_3.6_angstrom_from_the_semiconductors": 35, "structure_from_the_learned_potential": {"lattice_angstrom": [[3.869, 5.472, 0.0], [-7.738, 5.472, 0.0], [-1.967, -2.183, 42.49]], "species": ["Rh", "Rh", "Rh", "Rh", "Rh", "Rh", "Ti", "Ti", "Rh", "Rh", "Ti", "Rh", "Al", "Rh", "Rh", "Rh", "Rh", "Rh", "P", "P", "Al", "P", "Rh", "Rh", "Al", "Rh", "Al", "P", "P", "Al", "Al", "P", "P", "P", "P", "Al", "Al", "Al", "Al", "Al", "Al", "P", "P", "P", "Al", "P", "Al", "P", "Al", "P", "Al", "P", "Al", "P", "Al", "P", "Al", "P", "Al", "P", "Al", "P", "Al", "P", "Al", "P", "Al", "P", "Al", "P", "Al", "P", "Al", "P", "Al", "P", "Al", "P", "Al", "P", "Al", "P", "Al", "P", "Al", "P", "P", "P", "P", "Al", "Al", "Al", "P", "Al", "Al", "Al", "P", "P", "Al", "P", "P", "P", "Al", "Al", "Rh", "P", "Rh", "Al", "Al", "Al", "P", "P", "Rh", "Rh", "Rh", "Ti", "Ti", "Ti", "Rh", "Rh", "Rh", "Rh", "Rh", "Rh", "Rh", "Rh", "Ti", "Ti", "Rh", "Ti", "Rh", "Rh", "Rh", "Rh", "Rh", "Rh", "Ti", "Ti", "Ti", "Rh", "Rh", "Rh", "Rh", "Rh", "Rh", "Rh", "Rh", "Rh", "Ti", "Ti", "Ti", "Rh", "Rh", "Rh"], "cartesian_positions_angstrom": [[-2.378, 8.754, -17.98], [-4.945, 7.854, -17.964], [0.206, 1.459, -17.939], [1.502, 5.963, -17.942], [-1.089, 5.046, -17.939], [-3.684, 4.167, -17.934], [-5.632, 5.659, -16.784], [-0.444, 7.257, -16.752], [-1.762, 2.762, -16.656], [-4.274, 10.134, -16.619], [0.911, 3.717, -16.577], [-3.002, 6.464, -16.552], [-3.604, 4.251, -15.402], [-2.174, 8.828, -15.337], [-4.816, 7.885, -15.266], [-1.112, 4.918, -15.195], [1.564, 6.059, -15.132], [0.316, 1.363, -15.044], [-1.439, 2.712, -14.398], [-1.67, 6.914, -14.299], [-4.448, 10.075, -14.084], [-5.758, 6.905, -13.491], [-3.556, 6.034, -13.456], [0.2, 8.039, -13.396], [0.29, 5.452, -13.24], [-5.809, 4.634, -13.02], [-2.292, 7.724, -11.948], [-3.822, 4.437, -11.858], [-3.855, 9.626, -11.687], [-1.979, 2.757, -11.622], [-5.749, 8.191, -11.542], [0.017, 4.037, -11.424], [-1.923, 6.861, -9.745], [1.935, 6.847, -9.701], [-5.772, 6.818, -9.629], [-3.854, 10.956, -9.707], [-3.842, 5.455, -9.659], [-0.006, 5.488, -9.588], [-1.945, 8.223, -7.785], [-1.914, 2.732, -7.734], [-5.798, 8.206, -7.712], [-3.876, 9.591, -7.765], [-3.855, 4.083, -7.748], [0.007, 4.108, -7.684], [-3.862, 5.469, -5.805], [-1.938, 6.855, -5.835], [-7.735, 5.469, -5.805], [-5.797, 6.831, -5.794], [-0.004, 5.488, -5.775], [-1.929, 1.365, -5.808], [-1.935, 8.208, -3.869], [-3.869, 4.104, -3.869], [1.935, 2.736, -3.869], [-3.869, 9.576, -3.869], [-1.935, 2.736, -3.869], [0.0, 4.104, -3.869], [-3.869, 5.472, -1.935], [-1.935, 6.84, -1.935], [-7.738, 5.472, -1.935], [-5.804, 6.84, -1.935], [0.0, 5.472, -1.935], [-1.935, 1.368, -1.935], [-1.935, 8.208, 0.0], [-3.869, 4.104, 0.0], [-5.804, 8.208, 0.0], [-3.869, 9.576, 0.0], [-1.935, 2.736, 0.0], [0.0, 4.104, 0.0], [-3.869, 5.472, 1.935], [-1.935, 6.84, 1.935], [-7.738, 5.472, 1.935], [-5.804, 6.84, 1.935], [0.0, 5.472, 1.935], [-1.935, 1.368, 1.935], [-1.935, 8.208, 3.869], [-3.869, 4.104, 3.869], [-5.804, 8.208, 3.869], [-3.869, 9.576, 3.869], [-1.935, 2.736, 3.869], [0.0, 4.104, 3.869], [-3.882, 5.486, 5.799], [-1.932, 6.84, 5.819], [-7.725, 5.463, 5.823], [-5.806, 6.866, 5.866], [-0.012, 5.456, 5.792], [-1.943, 1.33, 5.736], [-0.037, 4.063, 7.71], [-3.874, 4.129, 7.739], [-3.85, 9.569, 7.784], [-1.966, 2.715, 7.617], [-1.926, 8.217, 7.752], [-5.806, 8.208, 7.861], [1.914, 6.66, 9.396], [-0.079, 5.46, 9.6], [-3.888, 5.534, 9.661], [-3.82, 10.938, 9.728], [-1.95, 6.897, 9.748], [-5.798, 6.908, 9.91], [-2.008, 2.642, 11.14], [-0.164, 4.015, 11.445], [-3.826, 4.062, 11.51], [-3.855, 9.68, 11.774], [-1.976, 8.222, 11.763], [1.806, 2.764, 12.034], [-2.708, 5.715, 12.971], [1.867, 6.799, 13.069], [2.432, 4.691, 13.662], [-6.894, 5.551, 13.737], [-0.162, 3.974, 13.811], [-3.202, 3.185, 13.845], [-1.539, 7.487, 14.108], [-4.564, 6.236, 14.144], [1.523, 2.318, 14.636], [0.265, 6.185, 14.847], [-5.139, 4.206, 15.076], [-3.782, 8.78, 15.328], [-1.072, 1.58, 15.316], [-2.349, 5.245, 15.4], [-0.453, 3.835, 16.333], [2.094, 4.685, 16.38], [-6.973, 5.669, 16.399], [-3.041, 2.964, 16.424], [-4.353, 6.527, 16.447], [-1.739, 7.413, 16.483], [-3.692, 8.829, 17.801], [-1.132, 1.538, 17.817], [1.456, 2.466, 17.789], [0.2, 6.081, 17.795], [-2.397, 5.17, 17.879], [-4.988, 4.267, 17.866], [-3.058, 2.89, 19.156], [-4.348, 6.555, 19.158], [2.104, 4.72, 19.125], [-1.76, 7.468, 19.166], [-6.918, 5.648, 19.128], [-0.456, 3.801, 19.124], [-3.694, 8.836, 20.497], [-1.116, 1.527, 20.51], [-2.41, 5.18, 20.519], [-4.988, 4.272, 20.51], [1.47, 2.451, 20.475], [0.167, 6.081, 20.477], [-1.767, 7.459, 21.846], [-6.923, 5.65, 21.826], [-0.474, 3.799, 21.834], [-4.343, 6.553, 21.842], [2.106, 4.733, 21.834], [-3.055, 2.887, 21.847], [1.472, 2.459, 23.18], [0.161, 6.082, 23.104], [-4.979, 4.271, 23.236], [-3.691, 8.844, 23.171], [-1.12, 1.53, 23.202], [-2.404, 5.17, 23.186]]}, "structure_relaxed_in_r2scan": {"lattice_angstrom": [[3.869, 5.472, 0.0], [-7.738, 5.472, 0.0], [-1.978, -2.168, 42.474]], "species": ["Rh", "Rh", "Rh", "Rh", "Rh", "Rh", "Ti", "Ti", "Rh", "Rh", "Ti", "Rh", "Al", "Rh", "Rh", "Rh", "Rh", "Rh", "P", "P", "Al", "P", "Rh", "Rh", "Al", "Rh", "Al", "P", "P", "Al", "Al", "P", "P", "P", "P", "Al", "Al", "Al", "Al", "Al", "Al", "P", "P", "P", "Al", "P", "Al", "P", "Al", "P", "Al", "P", "Al", "P", "Al", "P", "Al", "P", "Al", "P", "Al", "P", "Al", "P", "Al", "P", "Al", "P", "Al", "P", "Al", "P", "Al", "P", "Al", "P", "Al", "P", "Al", "P", "Al", "P", "Al", "P", "Al", "P", "P", "P", "P", "Al", "Al", "Al", "P", "Al", "Al", "Al", "P", "P", "Al", "P", "P", "P", "Al", "Al", "Rh", "P", "Rh", "Al", "Al", "Al", "P", "P", "Rh", "Rh", "Rh", "Ti", "Ti", "Ti", "Rh", "Rh", "Rh", "Rh", "Rh", "Rh", "Rh", "Rh", "Ti", "Ti", "Rh", "Ti", "Rh", "Rh", "Rh", "Rh", "Rh", "Rh", "Ti", "Ti", "Ti", "Rh", "Rh", "Rh", "Rh", "Rh", "Rh", "Rh", "Rh", "Rh", "Ti", "Ti", "Ti", "Rh", "Rh", "Rh"], "cartesian_positions_angstrom": [[-2.358, 8.745, -17.979], [-4.952, 7.841, -17.963], [0.209, 1.441, -17.938], [1.5, 5.953, -17.937], [-1.102, 5.031, -17.932], [-3.672, 4.153, -17.955], [-5.642, 5.629, -16.796], [-0.456, 7.253, -16.753], [-1.765, 2.739, -16.66], [-4.267, 10.118, -16.636], [0.924, 3.724, -16.611], [-3.017, 6.458, -16.558], [-3.6, 4.25, -15.426], [-2.198, 8.809, -15.322], [-4.803, 7.874, -15.274], [-1.137, 4.931, -15.206], [1.588, 6.053, -15.136], [0.344, 1.305, -15.007], [-1.36, 2.702, -14.416], [-1.653, 6.909, -14.28], [-4.446, 10.052, -14.086], [-5.709, 6.945, -13.47], [-3.551, 6.002, -13.46], [0.198, 8.058, -13.432], [0.297, 5.459, -13.27], [-5.872, 4.695, -13.086], [-2.311, 7.72, -11.953], [-3.849, 4.429, -11.82], [-3.842, 9.602, -11.664], [-2.014, 2.806, -11.614], [-5.764, 8.227, -11.507], [-0.001, 4.046, -11.449], [-1.924, 6.858, -9.741], [1.937, 6.85, -9.714], [-5.773, 6.829, -9.619], [-3.846, 10.96, -9.71], [-3.846, 5.458, -9.665], [-0.005, 5.492, -9.606], [-1.944, 8.22, -7.791], [-1.921, 2.731, -7.749], [-5.795, 8.216, -7.712], [-3.871, 9.596, -7.761], [-3.859, 4.086, -7.745], [0.005, 4.108, -7.698], [-3.861, 5.468, -5.812], [-1.939, 6.859, -5.832], [-7.734, 5.471, -5.809], [-5.796, 6.836, -5.793], [-0.006, 5.487, -5.787], [-1.93, 1.368, -5.808], [-1.935, 8.208, -3.869], [-3.869, 4.104, -3.869], [1.935, 2.736, -3.869], [-3.869, 9.576, -3.869], [-1.935, 2.736, -3.869], [0.0, 4.104, -3.869], [-3.869, 5.472, -1.935], [-1.935, 6.84, -1.935], [-7.738, 5.472, -1.935], [-5.804, 6.84, -1.935], [0.0, 5.472, -1.935], [-1.935, 1.368, -1.935], [-1.935, 8.208, 0.0], [-3.869, 4.104, 0.0], [-5.804, 8.208, 0.0], [-3.869, 9.576, 0.0], [-1.935, 2.736, 0.0], [0.0, 4.104, 0.0], [-3.869, 5.472, 1.935], [-1.935, 6.84, 1.935], [-7.738, 5.472, 1.935], [-5.804, 6.84, 1.935], [0.0, 5.472, 1.935], [-1.935, 1.368, 1.935], [-1.935, 8.208, 3.869], [-3.869, 4.104, 3.869], [-5.804, 8.208, 3.869], [-3.869, 9.576, 3.869], [-1.935, 2.736, 3.869], [0.0, 4.104, 3.869], [-3.876, 5.485, 5.802], [-1.927, 6.842, 5.819], [-7.716, 5.459, 5.83], [-5.8, 6.867, 5.863], [-0.006, 5.454, 5.798], [-1.935, 1.329, 5.74], [-0.02, 4.059, 7.708], [-3.857, 4.128, 7.742], [-3.837, 9.568, 7.79], [-1.951, 2.715, 7.624], [-1.912, 8.213, 7.762], [-5.79, 8.2, 7.868], [1.93, 6.646, 9.391], [-0.061, 5.436, 9.619], [-3.853, 5.527, 9.673], [-3.797, 10.934, 9.741], [-1.917, 6.892, 9.754], [-5.766, 6.895, 9.906], [-1.994, 2.626, 11.137], [-0.115, 3.942, 11.409], [-3.785, 4.064, 11.532], [-3.837, 9.679, 11.778], [-1.954, 8.234, 11.763], [1.853, 2.749, 12.03], [-2.718, 5.825, 13.026], [1.786, 6.771, 13.063], [2.416, 4.698, 13.636], [-6.899, 5.553, 13.75], [-0.179, 4.006, 13.787], [-3.194, 3.223, 13.863], [-1.573, 7.537, 14.146], [-4.585, 6.295, 14.177], [1.495, 2.336, 14.637], [0.216, 6.209, 14.795], [-5.123, 4.232, 15.053], [-3.789, 8.794, 15.354], [-1.087, 1.583, 15.303], [-2.345, 5.271, 15.448], [-0.447, 3.832, 16.33], [2.069, 4.7, 16.36], [-6.99, 5.668, 16.381], [-3.039, 2.96, 16.422], [-4.385, 6.511, 16.472], [-1.739, 7.461, 16.491], [-3.713, 8.83, 17.792], [-1.135, 1.549, 17.808], [1.44, 2.467, 17.849], [0.193, 6.09, 17.844], [-2.403, 5.18, 17.881], [-5.0, 4.268, 17.908], [-3.058, 2.898, 19.173], [-4.342, 6.55, 19.181], [2.105, 4.732, 19.139], [-1.773, 7.468, 19.184], [-6.918, 5.64, 19.143], [-0.47, 3.813, 19.141], [-3.707, 8.839, 20.486], [-1.112, 1.525, 20.495], [-2.419, 5.186, 20.511], [-4.992, 4.279, 20.513], [1.459, 2.454, 20.467], [0.157, 6.086, 20.473], [-1.78, 7.458, 21.836], [-6.933, 5.659, 21.83], [-0.485, 3.803, 21.835], [-4.348, 6.561, 21.843], [2.096, 4.731, 21.825], [-3.055, 2.888, 21.843], [1.46, 2.458, 23.155], [0.154, 6.081, 23.069], [-4.977, 4.276, 23.204], [-3.692, 8.853, 23.162], [-1.139, 1.526, 23.194], [-2.404, 5.167, 23.194]]}}], "notes_on_the_results": {"notes": ["in cell 1 the two interfaces together are rich in the semiconductor's anions, as the search could choose among a face's endings and add atoms; a real contact with fewer to draw on could have another barrier", "in 2 of its 3 cells the two crystals have mixed, so the interface isn't abrupt: the barrier there is that of the mixed layer found, and not of the contact's own crystal and face, and the interface energy includes the heat of that reaction, as far as this thin cell and short search let it go", "the search could add or remove atoms at the chemical potentials given, as if from a reservoir, and the interface energy includes what that gained; had the two crystals been their only source, with pure elements left over, the same cells would give 0.77 J/m², or less if those elements reacted in turn"]}, "run_times": ["structure search with the learned potential PET-MAD, 4 runs (93 to 208 atoms): 404 to 1,292 s each on 16 vCPUs (AMD EPYC, Intel Xeon).", "r²SCAN relaxation in our DFT code, 3 runs (93 to 205 atoms): 65 to 204 s each on 16 vCPUs (AMD EPYC).", "r²SCAN single point in our DFT code (93 atoms): 183 s on 16 vCPUs (AMD EPYC).", "r²SCAN single point in our DFT code, 2 runs (154 to 205 atoms): 247 to 364 s each on 16 vCPUs (AMD EPYC, Intel Xeon)."]}